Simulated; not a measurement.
{"formula": "HgRuF5", "space_group": "C2/c", "property": "band gap", "method": {"name": "HSE06, without phonons or spin–orbit coupling", "program": "dft", "known_error": "In our one test on a magnet of a 4d or 5d metal HSE06's gap was about 2 eV wider than the measured one, and in 44 magnetic insulators of 3d metals it missed by 0.7 eV on average."}, "notes": ["Whether the gap is direct is judged in the zone of the magnetic cell, which is twice as large as the crystal's primitive cell and folds its bands.", "Spin–orbit coupling, which is left out, may change this gap.", "An atomic sphere holds only a third to three quarters of a 4d or 5d ion's spin.", "The remaining notes are on the crystal's structure and ground state.", "The magnetic orders were compared without spin–orbit coupling, which is strong on Ru, and can change which is lowest.", "r²SCAN+rVV10 can choose the wrong magnetic order, or give one to a crystal that really has none."], "caution": "The crystal's structure or ground state is in some doubt; see the notes after the results.", "values": {"band_gap_eV": 1.7, "gap_type": "direct", "least_direct_gap_eV": 1.7, "band_gap_with_spin_orbit_eV": null, "sizes_of_the_largest_moments_within_atomic_spheres_μB": {"Ru": 0.64}}, "structure": {"cell": {"a": 6.251, "b": 8.426, "c": 7.211, "beta": 100.96}, "sites": [["Hg", "4e", 0, 0.4023, 0.25], ["Ru", "4a", 0, 0, 0], ["F", "4e", 0, 0.1045, 0.25], ["F", "8f", 0.155, 0.1803, 0.6353], ["F", "8f", 0.1971, 0.4232, 0.9806]], "relaxed_in": "r²SCAN+rVV10", "starting_structure": "a calculated one from the Alexandria database"}, "ground_state": {"method": "r²SCAN+rVV10", "program": "dft", "energy_above_hull_meV_per_atom": 52, "band_gap_eV": 0.38, "band_gap_with_spin_orbit_eV": 0.38, "magnetic_order": "antiferromagnetic", "kind_of_order_is_decided_in_this_method": false}, "notes_on_the_results": {"notes": ["HSE06 with spin–orbit coupling isn't set up here for magnets. The change that the coupling makes in r²SCAN+rVV10 would leave a gap of 1.70 eV, but what it does to this partly filled shell there needn't hold in HSE06.", "The remaining notes are on the crystal's structure and ground state.", "The crystal's strongest bonds, judged by their lengths, formed layers before its relaxation, and now form a three-dimensional network.", "The magnetic order is undecided, since the lowest states are too close to rank with confidence.", "The gap depends on the order: in r²SCAN+rVV10 and on the same k-points, another state, with a net moment of 1.0 μB per formula unit, has a gap that is 0.25 eV narrower.", "The ground state's band edges weren't searched for again with spin–orbit coupling, so its gap with that may be too wide."]}, "run_times": {"this_property": ["HSE06 single point with band energies (28 atoms, 24 k-points, bands at 4 k-points, spin-polarised): 2.2 min on 16 vCPUs (Intel Xeon)."]}}